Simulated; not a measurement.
{"formula": "GaAlS3", "space_group": "Cmc2_1", "property": "orbital make-up of the electronic states", "method": {"name": "r²SCAN+rVV10, with Löwdin's projections of the states", "program": "our DFT code", "known_error": "In our tests on 61 crystals, our DFT code and VASP agreed within 0.05 eV on a centre and 1 point on a share nine times in ten, but another choice of orbitals often changes a share by 10 to 60% of itself, and typically moves a centre by 0.1 eV, or by 0.3 for an early metal's d and 0.7 for a metal's p."}, "notes": ["Our DFT code projects the states on free atoms' orbitals, made orthogonal by Löwdin's method, and our own script averages over energy, so counts and shares are approximate.", "A shell's centre is the mean energy of the middle 80% of its filled states, over all its element's atoms, and its marks are the means around their 10% and 90% points. Its count includes its share of the bonds, so a formally empty shell has one too.", "Energies are from the valence-band top, and states are counted down to −17 eV. A shell may have gaps between its marks, so its centre is a mean and needn't be a level. Weight in a distant band can pull a mark far out, and the centre too.", "The shares of the highest filled and the lowest empty state are means over any states that are degenerate with them. Those within 0.3 eV can differ, since a flatter band nearby can outweigh that state.", "The remaining notes are on the crystal's structure and ground state.", "The gap in r²SCAN+rVV10 is typically 20 to 30% too narrow, by our tests."], "caution": "Some of these results are doubtful; see the notes after them.", "values": {"filled_shells": {"Ga 4s": {"electrons_per_atom": 0.9, "centre_eV": -7.35, "lower_mark_eV": -13.6, "upper_mark_eV": -3.7}, "Ga 4p": {"electrons_per_atom": 1.7, "centre_eV": null, "lower_mark_eV": null, "upper_mark_eV": -1.6}, "Al 3p": {"electrons_per_atom": 1.7, "centre_eV": null, "lower_mark_eV": null, "upper_mark_eV": -1.7}, "S 3p": {"electrons_per_atom": 4.6, "centre_eV": -2.5, "lower_mark_eV": -5.6, "upper_mark_eV": -0.7}}, "shares_within_0.3_eV_of_the_valence_band_top_percent": {"S 3p": 94, "Ga 4p": 1, "Al 3p": 1, "the rest": 3}, "shares_within_0.3_eV_of_the_conduction_band_bottom_percent": {"S 3p": 23, "Ga 4p": 18, "Ga 4s": 14, "Al 3p": 4, "the rest": 42}, "shares_of_the_highest_filled_state_percent": {"S 3p": 95, "Al 3p": 1, "Ga 4p": 1, "the rest": 3}, "shares_of_the_lowest_empty_state_percent": {"S 3p": 20, "Ga 4p": 19, "Ga 4s": 18, "Al 3p": 6, "the rest": 37}}, "structure": {"cell": {"a": 3.599, "b": 18.502, "c": 5.874}, "sites": [["Ga", "4a", 0, 0.1181, 0], ["Al", "4a", 0, 0.3294, 0.0599], ["S", "4a", 0, 0.1112, 0.3766], ["S", "4a", 0, 0.2263, 0.7971], ["S", "4a", 0, 0.4322, 0.3275]], "relaxed_in": "r²SCAN+rVV10", "starting_structure": "a calculated one from the Alexandria database"}, "ground_state": {"method": "r²SCAN+rVV10", "program": "our DFT code", "energy_above_hull_meV_per_atom": 5, "magnetic_order": "none"}, "notes_on_the_results": {"notes": ["Part of Ga 4p lies far down, among the s bands, which pull its lower mark down to −13.0 eV, and can pull its centre too, which comes out at −6.04 eV, so neither is given as a value.", "Part of Al 3p lies far down, among the s bands, which pull its lower mark down to −13.3 eV, and can pull its centre too, which comes out at −6.55 eV, so neither is given as a value.", "The rest of the states lies in shells that aren't named, such as most elements' outer s, or in no orbital, as between the atoms. At the conduction-band bottom it is so large that the named shells are a poor description.", "The remaining notes are on the crystal's structure and ground state.", "The crystal lies 5 meV per atom above another structure of this formula, one built by analogy with a form of GaCrSe₃, in space group Pnma."]}, "run_times": {"this_property": ["Our DFT code, r²SCAN+rVV10 single point with density of states (10 atoms, 245 k-points, 2,560-point k-mesh for the density of states): 46 s on 16 vCPUs (AMD EPYC)."]}}